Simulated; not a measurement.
{"step": "Al(CH3)3* → Al(CH3)2* + CH3*", "covered_by": "(CH3)3CN*, 5 in the cell, or 3.0 a nm²", "face": "Mo(321)", "about": "Part of a network of reactions for the thermal atomic layer deposition of Mo on itself. The slab was cut from the crystal at rev-vdW-DF2's lattice (a = 3.149 Å), and is 8.2 Å thick, with its lowest 45% of atoms held. It has narrow (110) terraces, between close-packed steps. In rev-vdW-DF2's tests of this slab with Cl, CO and an adatom, a finer k-mesh than the energies' moved an energy of adsorption by up to 0.02 eV (0.9%), a wider cell (where the site was the same) by 0.010 eV (0.5%), and more held layers by 0.007 eV (0.4%), where the percentages are of those energies' mean size.", "method": "Plane-wave PAW DFT in our DFT code. rev-vdW-DF2 made the structures and vibrations, from starts that learned potentials proposed, and r²SCAN+rVV10, optB88-vdW and RPBE are single points on those structures. optB88-vdW is close kin to rev-vdW-DF2, so their agreement shows little. RPBE has no dispersion, so it binds large fragments too weakly, to the slab and to each other. A star marks what is adsorbed. Energies are electronic, with no zero-point energy unless they say so. PET-MAD ran with D3 dispersion. The slab is Mo99, with its lowest 45 atoms held, in a cell of 1.67 nm² by 27.5 Å, with a dipole correction. Its k-mesh is 2×2 shifted for structures and 2×2 shifted for energies, which are extrapolated from a Gaussian smearing of 0.2 eV. Each energy had a search for lower electronic states. rev-vdW-DF2's also tested for a magnet, and the other methods have spin only where it found one. In a bond or a structure the slab's atoms are marked (s) and the layer's (l), and z is from the slab's highest atom under the layer alone. Atoms count as bonded within 1.22 times the sum of their covalent radii plus 0.1 Å, and hollows of different stacking aren't told apart. Wavenumbers are with the slab held still, so by the reduced mass the stretch of a bond to one of its atoms is too low, by up to about half where that atom is much the lighter. The layer is held still too, so the stretch of a heavy atom's bond to one of its light atoms can be several times too low. The layer's copies are spectators, and whatever the equation names is added to them. Every structure has that same count, which stay whole on the slab but are arranged anew, and its energy is taken against the layer alone, as its own search arranged it, which needn't be the lowest way. What is added can squeeze the spectators into the rest of a small cell, which can cost more than on a wide face at this coverage. Only a metal atom that is added, bare or in a complex, may bond to spectators, and not if one of its ligands is their like. Any other bond to one counts as another species, and so as another step. Whether such a layer would form, or last at a process's temperature, isn't tested here. Each reactant and product is at its lowest found, in a cell of its own with the whole layer. But Al(CH3)3* was sought by landing the free molecule, so a lower form may lie behind a barrier. A path may pass through such a form, and the values still count from the given one.", "the_layer_alone_in_rev-vdW-DF2": {"copies_by_their_bonds": {"N to 3 Mo": 4, "N to 2 Mo": 1}}, "search": "The learned potential PET-MAD began 18 scans and 40 guesses with the bonds half made, tried tops in 64 further arrangements of the spectators, and refined the lowest. DFT tried 3 of its lowest paths, and a lower one may exist. Moves between sites, of the spectators too, are taken to be faster than the step.", "known_errors": ["Against 15 barriers of small molecules on Ru, Rh, Ir and NiAl, derived from measurements (three are those of functionals that match molecular beams, one of them RPBE), the mean absolute error was 0.41 eV (46% of the mean size) in rev-vdW-DF2, 0.50 (55%) in r²SCAN+rVV10, 0.35 (39%) in optB88-vdW and 0.16 (18%) in RPBE. On average rev-vdW-DF2 put the 7 from the gas 0.56 eV (77%) too low, the 5 splittings on the surface 0.29 eV (31%) too low and the 3 recombinations 0.28 eV (22%) too high. In rev-vdW-DF2, 29 differences between them of over 0.2 eV (0.87 on average) were 58% off, and 86% had the right sign. So rev-vdW-DF2 missed our pass mark (0.2 eV and 25%, with differences under 50% off and 85% right in sign). RPBE met it. Trends between faces are barely tested. No measured case had a halogen, a precursor or a large ligand, or was on Mo or a silicide.", "In all 26 whole reactions that were checked against tabulated enthalpies (of metal halides, carbonyls and RuO₄), all four methods put the way from the gaseous precursor to the film too far uphill, by a mean 1.6 to 1.9 eV a molecule (47% to 57% of the mean size). Their spread doesn't show this error, and how it's shared among the steps is unknown.", "That check is of clean faces. Among spectators only two values were checked, water's binding among O on Ru and CO's barrier to burning among O on Rh (with 0.44 of a layer, against the measured 0.5), and the mean absolute error was 0.18 eV (20% of the mean size) in rev-vdW-DF2, 0.33 (37%) in r²SCAN+rVV10, 0.18 (21%) in optB88-vdW and 0.27 (30%) in RPBE. These are too few for a pass.", "A lower arrangement may exist. A fragment that is no step's reactant has seldom had such a start.", "Of 161 random states and tops on covered faces, a search twice as long from another seed found one lower by over 0.1 eV for 29 (18%), by 1.12 eV at most, and only a higher one for 25. It found one for 1 of the 2 that had none.", "In 14 random cases with no spin in the narrower cells, VASP's r²SCAN+rVV10 gave the saddles' heights over their two ends within 0.008 eV of this program's on average (1.0% of their mean size), and 0.04 eV at worst."], "outcome": "The top is a saddle that was converged on DFT's forces, with a negative curvature along its mode. DFT relaxations from its two sides gave the structures before and after it. Those could stop at 0.05 eV/Å, so either may be a shelf and no true minimum.", "top_above_the_reactants_eV": {"covered": {"rev-vdW-DF2": 0.18, "r²SCAN+rVV10": 0.19, "optB88-vdW": 0.29, "RPBE": 0.87, "range": "0.69 eV, 180% of their mean size (0.11 eV without RPBE)"}, "clean": {"rev-vdW-DF2": 0.01, "r²SCAN+rVV10": -0.02, "optB88-vdW": 0.04, "RPBE": 0.11}}, "top_above_the_free_molecule_eV": {"covered": {"rev-vdW-DF2": -0.95, "r²SCAN+rVV10": -1.29, "optB88-vdW": -0.92, "RPBE": 1.43, "range": "2.72 eV, 237% of their mean size (0.37 eV without RPBE)", "signs": "differ, but only by RPBE's"}, "clean": {"rev-vdW-DF2": -2.46, "r²SCAN+rVV10": -2.86, "optB88-vdW": -2.33, "RPBE": -1.18}}, "rise_of_the_top_from_the_clean_face_eV": {"rev-vdW-DF2": 1.51, "r²SCAN+rVV10": 1.57, "optB88-vdW": 1.41, "RPBE": 2.61, "range": "1.20 eV, 68% of their mean size (0.16 eV without RPBE)", "signs": "agree"}, "entrance": "PET-MAD pressed the molecule through the layer onto the slab and lifted it off in several ways, and DFT relaxed only the highest point of the lowest one or two, with the height of its centre held and springs that keep its bonds from stretching far, which can raise it. A point whose layer then moved by over 0.8 Å is passed over, so the easiest way in may be lower. It lay 6.8 Å from the slab, and at 0.31 eV against the free molecule in rev-vdW-DF2. It was still 1.6 Å above the layer there, so that energy probably comes from bending the molecule or rearranging the layer, which weren't told apart. It may be a real cost of getting ready to bind, or may be the search's.", "rates": {"about": "By transition-state theory, at kT/h over the highest in free energy of the top and the two sides, with no tunnelling, diffusion or count of equivalent paths. Where two fragments meet, a constant is per site, and is to be multiplied by both coverages. The adsorbate's atoms vibrate harmonically on a rigid slab, with imaginary modes and those under 50 cm⁻¹ raised to that, which understates the entropy of what is loosely bound. They leave out the layer's own vibrations and the entropy of its arrangements. The products apart have no energy here, so no rise to them is counted.", "°C": [200, 300, 400], "forward": {"rev-vdW-DF2_zero_point_change_to_the_top_eV": 0.02, "rev-vdW-DF2_prefactor_over_the_top_at_300_°C_per_s": "4.6e+12", "log10_rate_constant_per_s": {"rev-vdW-DF2": [10.5, 10.9, 11.2], "r²SCAN+rVV10": [10.4, 10.8, 11.1], "optB88-vdW": [9.4, 10.0, 10.4], "RPBE": [3.2, 4.9, 6.1], "range": [7.3, 6.0, 5.1], "range_without_RPBE": [1.1, 0.9, 0.8]}}, "from_the_gas": {"about": "Of an ideal gas that is trapped at every collision, and then either leaves or takes this step, on 15 sites a nm². It assumes a free way to where the path begins, which may be a ready hole in the layer, so the real chance may be orders of magnitude lower.", "collisions_per_site_and_s_at_10_Pa": [9500.0, 8600.0, 8000.0], "log10_chance_per_collision_if_the_way_in_is_free": {"rev-vdW-DF2": [0.0, -0.1, -0.5], "r²SCAN+rVV10": [0.0, 0.0, 0.0], "optB88-vdW": [0.0, -0.1, -0.7], "RPBE": [-23.0, -20.2, -18.2], "range": [23.0, 20.2, 18.2], "range_without_RPBE": [0.0, 0.1, 0.7]}}}, "in_rev-vdW-DF2": {"apart": {"Al(CH3)3*": "Al to 4 Mo; C to 1 Mo (×2)", "CH3*": "C to 2 Mo"}, "along_the_path": {"before": {"eV_against_the_top_on_the_structures_mesh": -0.03, "parting_Al1–C2_Å": 2.23, "bonded": "Al to 5 Mo; C to 1 Mo (×2)"}, "top": {"eV_against_the_top_on_the_structures_mesh": 0.0, "parting_Al1–C2_Å": 2.5, "bonded": "Al to 5 Mo; C to 1 Mo (×2)"}, "after": {"eV_against_the_top_on_the_structures_mesh": -0.61, "parting_Al1–C2_Å": 4.12, "bonded": "Al to 5 Mo; C to 2 Mo; C to 1 Mo"}}, "at_the_top": {"bonds_to_the_slab_Å": {"Al1–Mo(s)": [2.69, 2.76, 2.79, 3.15, 3.19], "C2–Mo(s)": [2.22], "C6–Mo(s)": [2.48]}, "own_bonds_Å": {"Al1–C2": 2.5, "Al1–C6": 2.06, "Al1–C10": 1.97}, "bader_charge_e": -0.2, "bader_charges_e": {"Al1": 1.81, "C2": -0.54, "C6": -0.7, "C10": -0.69}, "work_function_eV": {"the_layer_alone": 3.45, "with_it": 3.42}, "wavenumbers_cm-1": "64i 113 129 161 178 205 215 256 271 285 303 342 361 461 494 519 538 600 622 641 710 1141 1153 1169 1325 1352 1375 1380 1388 1408 2736 2869 2880 2944 2944 2955 3014 3019 3096", "to_the_nearest_spectators_Å": ["H8–H(l) 1.91", "H11–H(l) 1.93", "H13–H(l) 1.93"], "structure_Å": "Al1 0.00 0.00 1.04; C2 -0.05 -2.23 2.17; H3 -0.96 -2.81 2.42; H4 0.82 -2.89 2.38; H5 0.01 -1.42 2.93; C6 -1.86 0.58 1.71; H7 -2.04 -0.32 2.33; H8 -2.87 0.78 1.28; H9 -1.64 1.43 2.37; C10 1.00 1.15 2.29; H11 0.63 2.17 2.04; H12 0.76 0.97 3.35; H13 2.08 1.16 2.14; Mo(s) 0.21 -0.52 -1.59; Mo(s) 0.52 2.50 -0.86; Mo(s) -1.88 1.03 -0.73; Mo(s) 0.44 -2.53 0.03; Mo(s) 2.73 -1.25 0.10; H(l) -4.16 -0.24 2.26; H(l) 1.09 3.88 2.81; H(l) 2.95 0.94 3.86"}}, "notes": ["Some of the clean face's values are from a cell of another width.", "The clean face's top is no saddle.", "In RPBE the reactant lies above the free molecule at this structure, so barriers and rates from that state mean little there."], "doubts": ["Some of these results are doubtful; see the notes after them."], "notes_on_the_results": {"doubts": ["On PET-MAD 13 of 56 starts of Al(CH3)3* broke up, so it may split where it reaches the slab, as most of those starts put it in a ready hole in the layer. Its state is only the lowest that stayed whole.", "In rev-vdW-DF2 1 of 5 starts of Al(CH3)3* on the clean face didn't stay as they were. The lowest of those became Al(CH3)2* + CH3*, 0.77 eV below the given state, which may be short-lived."]}, "run_times": ["a search for a fragment's layers with the learned potential PET-MAD (225 atoms): 6,111 s on 16 vCPUs (AMD EPYC).", "anneals by molecular dynamics, and relaxations with a learned potential, and not DFT (169 atoms): 160 s on one shared H100.", "relaxations with a learned potential, and not DFT (169 atoms): 2 s on one shared H100.", "rev-vdW-DF2 relaxation of a slab in our DFT code, 5 runs (169 atoms): 235 to 658 s each on 16 vCPUs (AMD EPYC).", "rev-vdW-DF2 single point on a slab in our DFT code, with a search for lower electronic states, 3 runs (169 to 182 atoms): 89 to 1,796 s each on 16 vCPUs (AMD EPYC, Intel Xeon).", "a search for a fragment's poses with the learned potential PET-MAD (112 atoms): 1,056 s on 16 vCPUs (AMD EPYC).", "a search for a step's saddles with the learned potential PET-MAD, 2 runs (112 to 182 atoms): 1,037 to 3,883 s each on 16 vCPUs (Intel Xeon).", "a search for a fragment's poses among spectators with the learned potential PET-MAD (182 atoms): 2,504 s on 16 vCPUs (AMD EPYC).", "rev-vdW-DF2 search for a saddle and its ends in our DFT code, with the learned potential PET-MAD choosing the steps (182 atoms): 7,318 s on 16 vCPUs (Intel Xeon).", "r²SCAN+rVV10 single point on a slab in our DFT code, with a search for lower electronic states, 2 runs (169 to 182 atoms): 361 to 481 s each on 16 vCPUs (AMD EPYC, Intel Xeon).", "optB88-vdW single point on a slab in our DFT code, with a search for lower electronic states, 2 runs (169 to 182 atoms): 103 to 175 s each on 16 vCPUs (AMD EPYC, Intel Xeon).", "RPBE single point on a slab in our DFT code, with a search for lower electronic states, 2 runs (169 to 182 atoms): 87 to 104 s each on 16 vCPUs (Intel Xeon).", "rev-vdW-DF2 force constants of an adsorbate by finite differences in our DFT code, 3 runs (182 atoms): 994 to 1,474 s each on 16 vCPUs (AMD EPYC, Intel Xeon)."]}